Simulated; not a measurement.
{"title": "Dissociative adsorption, on bare Ta(110): Mo(CO)₆ dissociates at its bond to CO", "sort": "dissociative adsorption", "process": "Steps of this sort occur in chemical vapour and atomic layer deposition. These molecules and this surface are one of many combinations that were calculated for comparison, and need not be a working process.", "equation": "Mo(CO)₆ → Mo(CO)₅* + CO*", "notation": "A star marks what is bound to the surface. CO is carbonyl.", "surface": "bare Ta(110)", "molecules": ["Mo(CO)₆, hexacarbonylmolybdenum"], "series": [{"series": "on several surfaces: Mo(CO)₆ dissociates at its bond to CO", "what_changes": "the surface", "here": "bare Ta(110)"}, {"series": "on bare Ta(110): M(CO)₆ dissociates at its bond to CO", "what_changes": "the central atom M", "here": "Mo"}, {"series": "on bare Ta(110): MoL₆ dissociates at its bond to L", "what_changes": "the ligand L", "here": "CO"}], "method": {"slab": "The slab was cut from the bulk crystal, with 4 atomic layers. The lowest 2 are held at the bulk's places. The cell has r²SCAN+rVV10's own lattice constants. For this record DFT relaxed all but the 32 held atoms of the slab's 64 (Ta₆₄), in a periodic cell of 11.41 by 11.41 Å at 109° (1.23 nm²) that is 27.5 Å high.", "dft": "Plane-wave PAW DFT in our DFT code, with a cutoff of 540 eV (around which the plane waves fade out), a 3×3 mesh of k-points shifted from Γ by 0.5 and 0.5 of a step, Gaussian smearing of 0.2 eV and a dipole correction. Each gas is one molecule in a box, at the same cutoff. Structures were converged on r²SCAN+rVV10's own forces, to 0.03 eV/Å unless a doubt says otherwise, by our optimiser, in which a learned potential only chooses the next point. Each energy is then a single point with a search for lower electronic states, magnetic ones included. The values in rev-vdW-DF2 and RPBE are such single points on r²SCAN+rVV10's structures, and not those methods' own minima or saddles. RPBE has no dispersion term, so can put a state that dispersion binds, as it does a large adsorbed molecule, far too high.", "search": "Paths were searched with the potential PET-MAD (PET-MAD-S 1.6, learned from r²SCAN without spin), with D3(BJ) added. From 8 choices of reacting atoms it relaxed 265 poses with the bonds half made, tried to climb from 43 of them to saddles, and drove the bonds from 20 other starts, and found 18 paths, repeats included. The choices were of these sorts: over one Ta atom; with the molecule's Mo brought to a Ta atom bonded to ten Ta, and its C to a Ta atom bonded to ten Ta; with only the ligand brought to a Ta atom bonded to ten Ta. A second learned potential made 189 further searches for saddles and relaxed 200 poses of the adsorbed gas. The path that is given began as the second potential's proposal. 9 of the lowest paths were then tried in DFT. The record gives one that runs downhill from the gas if there is one, and otherwise the lowest, preferring those without side reactions. Each saddle has a negative curvature in DFT, and was followed down on both sides. A lower path, or another reaction altogether, may exist. Any barrier between the gas and the path's start wasn't searched for in DFT.", "zero_point_terms": "They are harmonic, from the vibrations of 14 atoms at and around the reacting bonds, with all the others held. Each is for r²SCAN+rVV10's own states, and needn't suit a method whose value is between others.", "warnings": "The optimiser's points go through the program's interface for dynamics, which can warn of a trajectory's energy whenever the search jumps to an unrelated structure. A real change of electronic state at a given structure shows against its single point, and is then listed as a doubt."}, "known_errors": ["This sort of step missed our check against measurements. Against 10 barriers from the gas to the dissociation of H₂, CH₄ and NH₃ on elemental metals, derived from experiments, r²SCAN+rVV10 was off by 0.34 eV on average (55% of their mean size), and too low in 9. Of 24 differences over 0.3 eV between those cases, r²SCAN+rVV10 had the right sign in 24, and was off by 0.26 eV (35%) on average. Most of the references are for a rigid face, where ours relaxes. That of H₂ on Ru is on the way in from the gas, where ours is a later saddle. No precursor was checked.", "In 97 random steps of this kind, searched with one potential, a second search with twice the tries found a path more than 0.1 eV lower, or one with no barrier, in 16, where barriers averaged 0.9 eV. Three slower ones hadn't ended, and neither search can find a mechanism that wasn't among its routes.", "On our structures, mostly of non-metals, VASP's single points repeated 133 of r²SCAN+rVV10's barriers to 0.008 eV on average (1% of their mean size), and 159 reaction energies to 0.012 eV (1%). A finer k-mesh moved such values by under 0.01 eV on average (under 1%), and by 0.17 eV at most.", "Energies are electronic ones, extrapolated to no smearing, with no zero-point, thermal or entropy terms and no spin–orbit coupling. They hold for this slab and coverage, and the slab's size wasn't varied for this case."], "doubts": ["Some of these results are doubtful; see the notes after them."], "reacting_bonds": {"site_and_mechanism": "with only the ligand brought to a Ta atom bonded to ten Ta", "bonds_to_break": ["Mo65–C68"], "pairs_that_the_search_drew_together": ["C68–Ta50"]}, "outcome": "One saddle was found on the path.", "values": [{"quantity": "barrier, for a later part of the step"}, {"quantity": "saddle's energy from the gas, for a later part of the step"}, {"quantity": "reverse barrier, for a part of the step"}, {"quantity": "adsorption energy", "definition": "The energy of the adsorbed complex less that of the reactants apart. It's negative where the gas binds, before it reacts. Only places near the reacting sites were searched.", "eV": {"r²SCAN+rVV10": -10.38, "rev-vdW-DF2": -8.67, "RPBE": -5.63}, "agreement": "The slab's 2 methods with dispersion agree on the sign, and span 1.71 eV, or 16% of r²SCAN+rVV10's value. RPBE, without dispersion, has the same sign as r²SCAN+rVV10.", "zero_point_term_to_add_eV": {"r²SCAN+rVV10": -0.11}}, {"quantity": "reaction energy", "definition": "The energy of the path's end less that of the reactants apart. It's negative where the step releases energy. The product is the minimum in which this path ends, and may not be the lowest.", "eV": {"r²SCAN+rVV10": -9.15, "rev-vdW-DF2": -7.54, "RPBE": -4.55}, "agreement": "The slab's 2 methods with dispersion agree on the sign, and span 1.61 eV, or 18% of r²SCAN+rVV10's value. RPBE, without dispersion, has the same sign as r²SCAN+rVV10.", "zero_point_term_to_add_eV": {"r²SCAN+rVV10": -0.12}}, {"quantity": "reaction energy to the lowest product found", "definition": "The same equation's energy, to the lowest product of a separate search over sites and conformers, which a learned potential proposed and DFT relaxed. No path to that product was calculated. This case's series take this value. Its route or site, before it relaxed: over one Ta atom. In it C66 is bonded to O67, Ta50, Ta55, Ta51 and Ta54.", "eV": {"r²SCAN+rVV10": -9.98, "rev-vdW-DF2": -8.3, "RPBE": -5.38}, "agreement": "The slab's 2 methods with dispersion agree on the sign, and span 1.68 eV, or 17% of r²SCAN+rVV10's value. RPBE, without dispersion, has the same sign as r²SCAN+rVV10."}], "notes": ["The first search's path had its top at -8.22 eV from the reactants apart in r²SCAN+rVV10, and a saddle at which none of the step's bonds was clearly changing. So the search was repeated from another seed. That gave a path whose saddles and end reach -8.22 eV, and whose last energy, with any further reactions, is -9.15 eV. It was less sound or not clearly better, so this record gives the first. The first's last energy is -9.15 eV.", "No rate is given, since the barrier or the vibrations that were calculated don't support one."], "states": {"about": "All of these are r²SCAN+rVV10's, unless a key names another method. An atom's number is its place in the cell, and a bonded neighbour is any atom within about 1.3 times the sum of the covalent radii, which at a saddle can be a mere contact. Energies count from the surface before the step, with any arriving gas far away. An imaginary wavenumber is from DFT's curvature along a direction that the optimiser's model gave, so its size is a lower limit. Stiff vibrations are the harmonic ones above 1300 cm⁻¹, of the atoms around the reacting bonds alone. Where a molecule has no bound empty level, its LUMO is a state of its box. A d band's centre is taken from 10 eV below the Fermi level to 5 eV above. The dipole is the whole cell's, and is positive where its positive end is on top.", "in_order": [{"state": "the surface before the step", "is": "a minimum", "bonded_neighbours_Å": {"Ta50": "10 Ta at 2.78 to 3.30"}, "bader_charges_e": {"Ta50": -0.13}, "work_function_eV": 4.98, "d_band_centres_from_the_fermi_level_eV": {"Ta50": 0.65}, "dipole_e_Å": 0.04}, {"state": "the arriving gas", "is": "a molecule of MoC₆O₆", "lengths_Å": {"Mo65–C68": 2.05}, "stiff_vibrations_per_cm": [2042, 2042, 2043, 2068, 2069, 2165], "bonded_neighbours_Å": {"Mo65": "C74 2.05, C66 2.05, C72 2.05, C70 2.05, C68 2.05, C76 2.05", "C68": "O69 1.14, Mo65 2.05"}, "bader_charges_e": {"Mo65": 1.45, "C68": 0.93}, "homo_lumo_gap_eV": {"r²SCAN+rVV10": 3.91}}, {"state": "the adsorbed complex", "is": "a minimum off the path, the lowest that was found with the gas whole, which may lie at another site", "energy_eV": -10.38, "lengths_Å": {"Mo65–C68": 2.33, "C76–Ta55": 2.1, "C66–Ta50": 2.1}, "stiff_vibrations_per_cm": [2019, 2060], "bonded_neighbours_Å": {"Ta50": "C66 2.10, C70 2.10, Mo65 2.76, 10 Ta at 2.79 to 3.55", "Ta55": "C76 2.10, C68 2.10, Mo65 2.76, 10 Ta at 2.79 to 3.55", "Mo65": "C72 2.00, C74 2.00, C68 2.33, C66 2.33, C70 2.33, C76 2.33, Ta50 2.76, Ta55 2.76, Ta51 3.16, Ta54 3.17", "C66": "O67 1.39, Ta50 2.10, Ta51 2.20, Ta62 2.31, Mo65 2.33", "C68": "O69 1.39, Ta55 2.10, Ta51 2.20, Ta56 2.31, Mo65 2.33", "C76": "O77 1.39, Ta55 2.10, Ta54 2.20, Ta59 2.31, Mo65 2.33"}, "bader_charges_e": {"Ta50": 0.81, "Ta55": 0.81, "Mo65": 1.28, "C66": -0.52, "C68": -0.52, "C76": -0.52, "sum over the atoms from the gas": -6.13}, "work_function_eV": 5.1, "dipole_e_Å": -0.05, "other_bonds_since_the_reactants": "Ta49–C70, Ta49–O71, Ta50–Mo65, Ta50–C66, Ta50–C70, Ta51–Mo65, Ta51–C66, Ta51–O67 and 20 more formed"}, {"state": "the path's start", "is": "a minimum", "energy_eV": -8.25, "lengths_Å": {"Mo65–C68": 2.53, "C68–Ta50": 2.23}, "other_bonds_since_the_reactants": "Ta49–Mo65, Ta49–C68, Ta49–C72, Ta49–O73, Ta50–Mo65, Ta50–O69, Ta52–O73, Ta54–C68 and 12 more formed"}, {"state": "the saddle", "is": "a saddle", "energy_eV": -8.22, "lengths_Å": {"Mo65–C68": 2.59, "C68–Ta50": 2.24}, "imaginary_wavenumber_per_cm": 68, "stiff_vibrations_per_cm": [1837, 2033, 2078], "bonded_neighbours_Å": {"Ta50": "C68 2.24, C70 2.79, O69 2.30, 10 Ta at 2.77 to 3.54, Mo65 3.04", "Mo65": "C70 1.99, C74 2.00, C66 2.05, C76 2.25, C72 2.30, C68 2.59, Ta61 2.76, Ta50 3.04, Ta49 3.20, Ta62 3.26", "C68": "O69 1.33, Ta49 2.04, Ta50 2.24, Ta54 2.40, Mo65 2.59"}, "bader_charges_e": {"Ta50": 0.41, "Mo65": 1.25, "C68": -0.36, "sum over the atoms from the gas": -4.8}, "work_function_eV": 5.06, "dipole_e_Å": -0.03, "other_bonds_since_the_reactants": "Ta49–Mo65, Ta49–C68, Ta49–C72, Ta49–O73, Ta50–O69, Ta50–C70, Ta52–O73, Ta54–C68 and 12 more formed"}, {"state": "the path's end", "is": "a minimum", "energy_eV": -9.15, "lengths_Å": {"Mo65–C68": 3.8, "C68–Ta50": 2.27}, "stiff_vibrations_per_cm": [2026, 2064], "bonded_neighbours_Å": {"Ta50": "O69 2.11, O71 2.30, C70 2.21, C68 2.27, 9 Ta at 2.85 to 3.45, Mo65 3.04", "Mo65": "C70 2.04, C74 2.04, C66 2.05, C76 2.16, C72 2.23, Ta61 2.68, Ta50 3.04, Ta62 3.06, Ta49 3.24", "C68": "O69 1.44, Ta49 2.07, Ta54 2.16, Ta53 2.18, Ta50 2.27, Ta38 2.69"}, "bader_charges_e": {"Ta50": 0.91, "Mo65": 1.26, "C68": -0.9, "sum over the atoms from the gas": -6.17}, "work_function_eV": 5.0, "dipole_e_Å": 0.01, "other_bonds_since_the_reactants": "Ta38–C68, Ta49–Mo65, Ta49–C68, Ta49–C72, Ta49–O73, Ta50–Mo65, Ta50–O69, Ta50–C70 and 18 more formed, and Ta49–Ta54 parted"}]}, "structures": {"about": "Positions in Å of the reacting groups and the atoms that hold them, with the vacuum along +z. The slab is periodic in its plane, so two bonded atoms may be printed a cell apart. The minima and saddles are r²SCAN+rVV10's.", "the path's start": "Ta38 4.76 6.74 10.62; Ta49 3.81 5.44 13.02; Ta50 2.78 8.24 12.95; Ta51 1.84 10.83 12.91; Ta52 4.81 2.70 12.94; Ta53 6.67 5.34 12.88; Ta54 5.75 8.01 12.93; Ta57 -1.93 5.36 12.96; Ta58 -2.85 8.09 12.94; Ta61 0.87 5.25 12.90; Ta62 0.00 8.11 12.95; Ta64 1.92 2.65 12.94; Mo65 1.75 6.44 15.23; C66 3.13 5.78 16.58; O67 3.86 5.35 17.34; C68 4.04 7.02 14.32; O69 4.39 8.29 14.57; C70 1.78 8.35 15.85; O71 1.87 9.40 16.32; C72 2.25 4.44 14.29; O73 3.38 3.63 14.33; C74 0.38 6.25 16.67; O75 -0.43 6.18 17.48; C76 -0.29 6.35 14.24; O77 -1.47 7.06 14.37", "the saddle": "Ta38 4.76 6.74 10.62; Ta49 3.81 5.43 13.02; Ta50 2.80 8.22 12.94; Ta51 1.83 10.81 12.98; Ta52 4.80 2.68 12.95; Ta53 6.67 5.34 12.88; Ta54 5.77 8.02 12.91; Ta57 -1.94 5.36 12.95; Ta58 -2.84 8.10 12.94; Ta61 0.87 5.25 12.90; Ta62 0.00 8.11 12.94; Ta64 1.92 2.67 12.95; Mo65 1.73 6.51 15.20; C66 3.11 5.97 16.61; O67 3.84 5.62 17.41; C68 4.10 7.00 14.29; O69 4.43 8.27 14.56; C70 1.77 8.47 15.52; O71 1.90 9.60 15.80; C72 2.25 4.46 14.31; O73 3.37 3.64 14.34; C74 0.37 6.52 16.66; O75 -0.43 6.56 17.49; C76 -0.30 6.35 14.24; O77 -1.48 7.06 14.35", "the path's end": "Ta38 4.77 6.78 10.77; Ta49 3.61 5.18 12.98; Ta50 3.06 7.97 13.05; Ta51 1.93 10.75 13.03; Ta52 4.75 2.62 12.97; Ta53 6.55 5.41 12.86; Ta54 6.06 8.47 12.94; Ta57 -2.02 5.34 12.94; Ta58 -2.68 8.19 12.96; Ta61 0.74 5.12 12.92; Ta62 0.09 8.00 12.97; Ta64 1.85 2.55 12.99; Mo65 1.52 6.39 15.14; C66 3.22 6.30 16.27; O67 4.16 6.20 16.92; C68 4.91 6.72 13.46; O69 4.72 7.85 14.35; C70 1.55 8.36 14.62; O71 2.31 9.46 14.64; C72 2.13 4.39 14.38; O73 3.25 3.52 14.39; C74 0.51 6.85 16.85; O75 -0.06 7.12 17.81; C76 -0.45 6.23 14.26; O77 -1.60 6.97 14.39"}, "notes_on_the_results": {"doubts": ["The path's start lies 2.13 eV above the adsorbed complex. No path up to it was converged, so a higher saddle may lie there. Or a much easier way may start from that complex.", "At the path's start Mo65–C68 parted already. No saddle was located for that, and one may lie higher.", "At the saddle none of the step's own bonds is clearly forming or breaking: each is either well beyond a bond's length or little changed by the unstable mode, in which O71 moves most. So it's either a very loose saddle or that of another motion on the way, such as a group's turning. Values that rest on it are this path's, and a better path may lie lower."]}, "run_times": ["search for the step's paths with the learned potential PET-MAD and D3(BJ), 2 runs (77 atoms): 3,513 to 5,849 s each on 16 vCPUs (AMD EPYC, Intel Xeon).", "first guesses at the step's saddles with the learned potential PET-MAD and D3(BJ), 2 runs (77 atoms): 264 to 330 s each on 16 vCPUs (AMD EPYC, Intel Xeon).", "searches for saddles and their ends with a learned potential, and not DFT, 6 runs (77 atoms): 23 to 1,080 s each on one shared H100.", "turning groups about their bonds, with no energies, 2 runs: 2 s each on 4 vCPUs (AMD EPYC, Intel Xeon).", "relaxations with a learned potential, and not DFT, 3 runs (77 atoms): 27 to 79 s each on one shared H100.", "checks of the proposed structures with the learned potential PET-MAD and D3(BJ), 3 runs (77 atoms): 18 to 148 s each on 8 vCPUs (AMD EPYC, Intel Xeon).", "r²SCAN+rVV10 relaxation in our DFT code, with the learned potential PET-MAD choosing the steps, 8 runs (64 to 77 atoms): 371 to 3,518 s each on 16 vCPUs (AMD EPYC, Intel Xeon).", "r²SCAN+rVV10 single point in our DFT code, with a search for lower electronic states, 2 runs (64 to 77 atoms): 1,742 to 2,923 s each on 16 vCPUs (AMD EPYC, Intel Xeon).", "r²SCAN+rVV10 relaxation of a molecule in our DFT code, with the learned potential PET-MAD choosing the steps (13 atoms): 100 s on 8 vCPUs (AMD EPYC).", "r²SCAN+rVV10 single point of a molecule in our DFT code, with a search for lower electronic states (13 atoms): 61 s on 8 vCPUs (AMD EPYC).", "r²SCAN+rVV10 search for saddles and their ends in our DFT code, with the learned potential PET-MAD choosing the steps, 2 runs (77 atoms): 10,493 to 33,676 s each on 16 vCPUs (AMD EPYC, Intel Xeon).", "a run of our DFT code that needed more memory, 14 runs (77 atoms): 1,108 to 4,974 s each on 16 vCPUs (AMD EPYC, AMD EPYC 9755, Intel Xeon, Intel Xeon 6975P-C).", "r²SCAN+rVV10 single point in our DFT code, with a search for lower electronic states, 12 runs (77 atoms): 899 to 2,112 s each on 32 vCPUs (AMD EPYC, AMD EPYC 9755, Intel Xeon).", "search for the lowest product with the learned potential PET-MAD and D3(BJ) (77 atoms): 308 s on 16 vCPUs (AMD EPYC).", "rev-vdW-DF2 single point in our DFT code, with a search for lower electronic states, 2 runs (64 to 77 atoms): 1,050 to 1,679 s each on 16 vCPUs (AMD EPYC, Intel Xeon).", "RPBE single point in our DFT code, with a search for lower electronic states, 2 runs (64 to 77 atoms): 1,297 to 2,209 s each on 16 vCPUs (AMD EPYC, Intel Xeon).", "rev-vdW-DF2 single point of a molecule in our DFT code, with a search for lower electronic states (13 atoms): 41 s on 8 vCPUs (AMD EPYC).", "RPBE single point of a molecule in our DFT code, with a search for lower electronic states (13 atoms): 23 s on 8 vCPUs (AMD EPYC).", "rev-vdW-DF2 single points on 3 structures in our DFT code, with a search for lower electronic states (77 atoms): 3,563 s on 16 vCPUs (AMD EPYC).", "RPBE single points on 3 structures in our DFT code, with a search for lower electronic states (77 atoms): 1,483 s on 32 vCPUs (Intel Xeon).", "r²SCAN+rVV10 force constants by finite differences in our DFT code, 6 runs (64 to 77 atoms): 631 to 14,565 s each on 16 vCPUs (AMD EPYC, Intel Xeon).", "r²SCAN+rVV10 force constants by finite differences in our DFT code (13 atoms): 613 s on 8 vCPUs (AMD EPYC).", "rev-vdW-DF2 single points on 3 structures in our DFT code, with a search for lower electronic states (77 atoms): 2,181 s on 32 vCPUs (Intel Xeon).", "RPBE single points on 3 structures in our DFT code, with a search for lower electronic states (77 atoms): 3,826 s on 16 vCPUs (AMD EPYC)."]}